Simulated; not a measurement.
{"formula": "Li2Mg2MnFe(PO4)4", "space_group": "P1", "property": "refractive index and optical absorption", "method": {"name": "r²SCAN+U by independent particles, moved to HSE06's gap, without excitons, local fields, phonons or spin–orbit coupling", "program": "dft", "known_error": "We have no test on magnets, and in our tests on 54 other crystals with direct gaps over 1.2 eV, it missed the refractive index measured below the gap by 3% on average."}, "notes": ["In a magnet one shift for all transitions is crude, and those within an ion's own shell, which colour many such crystals, are missing.", "The onsets share the error of HSE06's gap. In our tests on 44 magnetic insulators of 3d metals, HSE06 missed the measured gap, mostly an edge of absorption, by 0.7 eV on average, and was usually too wide.", "The remaining notes are on the crystal's structure and ground state.", "In our tests on oxides, the gap in r²SCAN with a U missed measured ones by 0.5 eV on average, and was about as often too wide as too narrow.", "r²SCAN+U can choose the wrong magnetic order, or give one to a crystal that really has none."], "caution": "Some of these results are doubtful; see the notes after them.", "structure": {"cell": {"a": 4.764, "b": 5.889, "c": 9.967, "alpha": 90.14, "beta": 90.74, "gamma": 90.38}, "sites": [["Li", "1a", 0, 0, 0], ["Li", "1a", 0.4874, 0.4186, 0.4986], ["Mg", "1a", 0.0259, 0.2065, 0.2844], ["Mg", "1a", 0.4727, 0.2104, 0.782], ["Mn", "1a", 0.5526, 0.7095, 0.2234], ["Fe", "1a", 0.969, 0.7086, 0.7288], ["P", "1a", 0.0887, 0.7083, 0.4057], ["P", "1a", 0.4141, 0.7109, 0.9108], ["P", "1a", 0.572, 0.2112, 0.1009], ["P", "1a", 0.9183, 0.2088, 0.6017], ["O", "1a", 0.1581, 0.7116, 0.5564], ["O", "1a", 0.2226, 0.9071, 0.3306], ["O", "1a", 0.2323, 0.496, 0.3456], ["O", "1a", 0.2344, 0.2218, 0.6144], ["O", "1a", 0.2573, 0.198, 0.1129], ["O", "1a", 0.2581, 0.9175, 0.8459], ["O", "1a", 0.2726, 0.5133, 0.8329], ["O", "1a", 0.3368, 0.7085, 0.0605], ["O", "1a", 0.6747, 0.2111, 0.9574], ["O", "1a", 0.707, 0.4112, 0.1822], ["O", "1a", 0.727, 0.0058, 0.1712], ["O", "1a", 0.7306, 0.7227, 0.8936], ["O", "1a", 0.7657, 0.7002, 0.3864], ["O", "1a", 0.7712, 0.4179, 0.673], ["O", "1a", 0.7901, 0.0075, 0.6829], ["O", "1a", 0.8115, 0.2097, 0.4579]], "relaxed_in": "r²SCAN+U (U = 1.7 eV on Mn and 2.5 eV on Fe)", "starting_structure": "a calculated one from the Materials Project"}, "values": {"refractive_index_at_long_wavelengths": 1.72, "electronic_permittivity": 2.95, "refractive_index_at_589_nm": 1.75, "refractive_index_at_589_nm_by_polarisation": {"at 24° from a": 1.71, "at 8° from b": 1.74, "at 24° from c": 1.8}, "birefringence_at_long_wavelengths": 0.075, "birefringence_at_589_nm": 0.09, "abbe_number": 28, "onset_of_direct_absorption_at_1_per_μm_eV": 3.37, "onset_above_band_gap_eV": 0.01, "onset_of_direct_absorption_at_10_per_μm_eV": 3.98, "direct_absorption_at_589_nm_per_μm": 0, "efficiency_of_an_ideal_solar_cell_0.5_μm_thick_by_direct_absorption_percent": 0.8}, "ground_state": {"method": "r²SCAN+U", "program": "dft", "energy_above_hull_meV_per_atom": 10, "magnetic_order": "antiferromagnetic"}, "notes_on_the_results": {"notes": ["Every transition is moved up by 1.50 eV, which makes the least direct gap 3.37 eV, as in HSE06. That is also its band gap, to within 0.02 eV.", "The transition across r²SCAN+U's least direct gap is weak: its Kane energy 2|p|²/m is 0.02 eV, as a mean over polarisations. No transition at that point up to 3.0 eV higher has a mean Kane energy of 1 eV.", "Some polarisation reaches 1 per μm at 3.37 eV, but from 3.46 to 3.71 eV none does, and only at 3.81 eV do they all. The first polarisation lies at 18° from b and the last at 46° from c, 87° apart. In between, the strongest absorption falls back to 0.00 per μm, at 3.58 eV.", "Up to 10 eV, the mean ε₂, smoothed by 0.1 eV, has 5 peaks, of which the lowest in energy and the most prominent are 0.65 at 4.0 eV, 1.0 at 4.8 eV, 1.0 at 5.6 eV and 1.4 at 6.3 eV.", "A weaker band lies below the main absorption, and the onset at 1 per μm may be either's.", "The remaining notes are on the crystal's structure and ground state.", "In rougher runs, whose k-points may differ, another magnetic order lies only 2.7 meV per Mn or Fe atom above the one that is given, and has a gap in r²SCAN+U that is about 0.5 eV narrower."]}, "run_times": {"this_property": ["HSE06 single point with band energies (52 atoms, 18 k-points, bands at 8 k-points, spin-polarised): 3.0 min on 32 vCPUs (Intel Xeon).", "r²SCAN+U single point with independent-particle optics (52 atoms, 64 k-points, 325 bands, k·p interpolation between the k-points, spin-polarised): 3.8 min on 16 vCPUs (AMD EPYC).", "r²SCAN+U single point with independent-particle optics (52 atoms, 64 k-points, 1 k-point for the optics, 89 empty bands, spin-polarised): 3.5 min on 16 vCPUs (Intel Xeon).", "Together these used 3.5 vCPU-hours."]}}